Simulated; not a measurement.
{"material": "amorphous Bi₆₁La₂₅Si₁₄ oxide", "family": "optical oxide films and glasses", "design": {"base": "Bi", "second": "La", "second_percent": 25, "third": "Si", "third_percent": 14, "fourth": null, "fourth_percent": 0}, "nominal_atomic_percent": {"Bi": 23.74, "La": 9.73, "O": 61.09, "Si": 5.45}, "method": "One cell of this glass, which learned potentials quenched from the melt and DFT then relaxed. One cell's values scatter about the glass's. Springs kept the hot anions from pairing. So fast a quench leaves more disorder than a real glass has, and the composition may really crystallise or unmix. VASP then calculated the cells in r²SCAN+rVV10 at one k-point, without spin. A cell counts as relaxed if no force is over 0.15 eV/Å. A learned potential proposes how the ions follow a strain or a field, and directions in which it slides are pinned. That can leave one cell's modulus a fifth too high. The moduli are Voigt's averages, an upper bound. Neighbours are counted within 1.32 times the cation's usual distance to its three nearest anions, and their means are over the cations. The mean bond length averages each kind of bond's median. The formation energy is from the elements' crystals and molecules, whose runs had their own cutoff and k-meshes, with no correction. ε∞ and the Born charges are plain r²SCAN's. ε∞ and the Born charges are from our DFT code, by perturbation theory on a 3×3×3 mesh, and the ions' part of κ from its r²SCAN+rVV10 forces at one k-point. For the charges and the ions' part, our DFT code first relaxed each cell's atoms and volume again, in r²SCAN+rVV10. ε∞, the other values and any relaxed structure shown are of the cells as VASP had relaxed them. The spectrum is VASP's r²SCAN+U, with a U of 3 eV on La's 4f shell, in Dudarev's form. It is of independent electrons on a 2×2×2 mesh, with the empty bands raised by HSE06's shift from r²SCAN+U's levels. Tauc's line is fitted where α is 30,000 to 200,000 per cm, and no gap is given where it ends well below the cells' lowest transitions. The index is at 633 nm, from our DFT code's ε∞, with that spectrum's dispersion.", "check_against_measurements": {"summary": "Against measurements on dense films and bulk glasses of oxides and oxynitrides, this method's mean error, and its root-mean-square error in a change, were: density 1% low and 5% (45 cases); Young's modulus 18% low and 21% (29 cases); index 1% high and 3% (34 cases); dielectric constant κ 3% low and 37% (76 cases); Tauc gap 13% low and 23% (31 cases, and 1 with no value). Over amorphous materials of all sorts, they were 1% high and 2% for 50 bond lengths, and 1% high and 13% for 53 coordination numbers. No formation energy or thermal conductivity was compared. Those cases had ε∞, the Born charges and the forces from VASP, so the index and κ with our DFT code's haven't been compared with measurements. Those cases had no U on La, so the Tauc gap and the index with it haven't been compared with measurements.", "properties": {"density": {"bar": "met", "least_change_taken_as_resolved": "12%"}, "Young's modulus": {"bar": "missed, with an error in a change of 21% (23% among films), against a bar of 11% and 64% for predicting no change", "least_change_taken_as_resolved": "26%"}, "refractive index": {"bar": "missed, with an error in a change of 4.1% among films, against a bar of 3.5% and 19% for predicting no change", "least_change_taken_as_resolved": "7%"}, "dielectric constant κ": {"bar": "missed, with an error in a change of 37% (45% among films), against a bar of 15% and 90% for predicting no change", "least_change_taken_as_resolved": "57%"}, "Tauc gap": {"bar": "missed, with an error in a change of 23%, against a bar of 9% and 39% for predicting no change", "least_change_taken_as_resolved": "26%"}, "mean bond length": {"bar": "missed, with an error in a change of 2.7% among films, against a bar of 2% and 22% for predicting no change", "least_change_taken_as_resolved": "4%"}, "mean coordination number": {"bar": "missed, with an error in a change of 13% (15% among films), against a bar of 10% and 69% for predicting no change", "least_change_taken_as_resolved": "17%"}}}, "atoms_in_the_cell": {"Bi": 24, "La": 10, "O": 61, "Si": 5}, "density_g_per_cm3": 7.555, "youngs_modulus_gpa": null, "mean_coordination": 5.41, "mean_bond_length_angstrom": 2.29, "formation_energy_ev_per_atom": -2.181, "static_dielectric_constant": 25.125, "refractive_index": 2.257, "tauc_gap_ev": 3.36, "bulk_modulus_gpa": null, "shear_modulus_gpa": null, "electronic_dielectric_constant": 4.788, "hse06_gap_between_levels_at_gamma_ev": 3.439, "failures": [], "structure_from_the_learned_potential": {"cubic_cell_side_angstrom": 12.136, "positions_angstrom": {"Bi": [[6.577, 11.565, 0.943], [9.02, 4.869, 3.331], [0.549, 9.464, 5.244], [2.097, 3.105, 5.812], [4.845, 7.842, 10.372], [4.285, 6.548, 6.581], [6.779, 0.837, 4.187], [3.382, 2.074, 10.911], [3.436, 1.07, 2.222], [10.89, 9.244, 8.361], [5.769, 4.151, 9.074], [2.499, 7.568, 3.223], [2.355, 5.359, 11.208], [1.298, 0.257, 8.119], [2.51, 9.109, 8.1], [6.345, 7.123, 1.571], [9.039, 11.714, 6.801], [11.215, 1.736, 3.856], [7.525, 7.571, 6.357], [11.719, 6.219, 1.051], [11.232, 3.063, 8.254], [7.523, 10.054, 9.451], [1.582, 11.288, 11.551], [5.341, 4.096, 4.34]], "La": [[8.102, 1.517, 9.49], [10.095, 11.399, 11.931], [8.881, 4.906, 11.004], [5.946, 3.584, 0.801], [8.935, 9.681, 3.379], [4.772, 0.411, 7.671], [11.96, 2.498, 12.046], [11.612, 5.743, 5.541], [4.936, 9.697, 4.638], [8.296, 4.03, 6.673]], "O": [[5.841, 9.382, 0.425], [1.068, 8.611, 1.739], [6.754, 5.909, 12.077], [9.882, 6.945, 11.788], [4.032, 4.294, 11.689], [5.528, 11.796, 5.707], [8.813, 9.332, 11.394], [6.141, 5.605, 6.225], [3.675, 8.073, 12.126], [7.265, 3.372, 4.633], [2.72, 1.73, 7.47], [8.378, 7.902, 1.629], [10.967, 10.969, 7.155], [5.997, 11.289, 2.988], [4.276, 8.846, 2.427], [11.94, 0.344, 10.936], [11.434, 8.102, 6.721], [10.284, 3.546, 4.48], [8.985, 5.946, 5.171], [11.431, 9.708, 3.465], [8.379, 0.992, 11.791], [8.405, 3.475, 0.759], [9.501, 2.017, 7.435], [1.301, 4.568, 4.049], [0.044, 11.07, 1.25], [3.578, 10.814, 0.701], [0.865, 4.34, 6.858], [10.371, 4.788, 7.543], [6.323, 2.493, 7.851], [4.704, 1.551, 0.65], [7.639, 5.008, 8.805], [10.607, 9.041, 1.125], [0.414, 2.617, 2.432], [6.464, 11.858, 9.08], [8.385, 9.603, 7.479], [0.788, 9.866, 9.015], [2.759, 11.023, 7.251], [4.23, 7.172, 4.635], [10.179, 1.527, 1.404], [10.837, 5.96, 2.944], [0.882, 7.466, 4.72], [10.962, 4.553, 0.073], [10.061, 2.989, 10.091], [2.074, 1.174, 0.257], [6.68, 3.16, 10.661], [3.003, 3.158, 2.521], [2.581, 0.228, 9.808], [5.094, 1.986, 3.549], [8.49, 10.944, 1.587], [1.641, 3.415, 10.602], [2.551, 9.447, 4.346], [3.476, 6.458, 9.611], [3.858, 9.534, 9.585], [9.139, 11.465, 4.75], [7.423, 1.466, 1.997], [1.351, 4.803, 1.33], [7.155, 8.627, 4.598], [5.404, 8.285, 6.971], [0.559, 1.74, 5.387], [9.13, 11.377, 9.635], [6.049, 5.083, 2.642]], "Si": [[11.989, 9.614, 1.916], [8.655, 1.89, 1.006], [4.242, 9.363, 0.885], [1.525, 3.834, 2.631], [9.328, 8.276, 0.339]]}}, "structure_relaxed_by_dft": {"cubic_cell_side_angstrom": 11.824, "positions_angstrom": {"Bi": [[6.305, 11.383, 1.014], [8.773, 4.64, 3.193], [0.729, 9.443, 5.26], [2.24, 2.806, 5.935], [4.914, 7.484, 9.832], [3.619, 6.353, 6.234], [6.409, 0.826, 4.344], [3.07, 2.139, 10.133], [3.378, 1.149, 2.196], [10.259, 8.589, 8.096], [5.61, 4.145, 8.455], [2.381, 7.439, 3.073], [2.073, 5.509, 10.529], [0.519, 11.765, 8.48], [2.058, 8.633, 8.412], [6.467, 7.19, 1.498], [8.911, 11.471, 6.672], [11.044, 1.511, 3.88], [7.149, 7.116, 6.217], [11.396, 6.141, 1.279], [11.207, 3.032, 8.139], [7.209, 9.818, 9.392], [1.637, 11.037, 11.512], [5.161, 4.236, 4.133]], "La": [[7.797, 1.539, 9.296], [9.789, 11.189, 11.761], [8.58, 4.913, 10.671], [5.477, 3.768, 0.56], [9.014, 9.297, 3.469], [4.209, 11.541, 7.751], [11.654, 2.595, 0.072], [11.517, 5.679, 5.474], [4.848, 9.348, 4.481], [8.261, 3.749, 6.401]], "O": [[5.568, 8.778, 11.738], [1.412, 8.735, 1.242], [6.457, 6.021, 11.572], [9.873, 6.94, 10.795], [3.758, 4.494, 11.012], [5.251, 11.25, 5.768], [8.461, 9.155, 11.175], [5.727, 5.29, 6.085], [3.298, 7.757, 11.284], [7.097, 3.355, 4.327], [2.915, 1.846, 7.76], [8.777, 7.305, 1.386], [10.731, 10.552, 7.336], [5.492, 11.163, 2.993], [4.152, 8.203, 1.981], [11.555, 0.489, 10.528], [10.768, 7.953, 6.174], [9.962, 3.274, 4.466], [8.598, 5.78, 5.05], [11.422, 8.835, 3.204], [7.959, 0.957, 11.627], [7.903, 3.441, 0.821], [9.465, 1.709, 7.268], [1.678, 4.687, 3.982], [11.76, 11.01, 1.563], [3.655, 10.447, 0.509], [1.106, 4.272, 6.869], [10.263, 4.703, 7.334], [6.478, 2.489, 7.457], [4.883, 1.428, 0.782], [7.466, 5.155, 8.363], [10.647, 8.925, 0.658], [0.724, 2.584, 2.544], [6.116, 11.654, 9.05], [8.24, 9.077, 7.519], [0.612, 9.832, 9.49], [2.062, 10.284, 7.045], [4.142, 6.853, 4.221], [9.862, 1.614, 1.402], [10.786, 5.712, 3.222], [1.554, 7.442, 5.561], [10.408, 4.527, 0.468], [9.827, 3.054, 9.885], [2.067, 1.365, 0.199], [6.474, 3.308, 10.251], [3.249, 3.347, 2.215], [2.48, 0.065, 9.627], [4.703, 1.919, 3.909], [8.259, 10.476, 1.8], [1.307, 3.432, 10.03], [2.498, 9.398, 3.96], [3.261, 6.33, 8.89], [3.929, 9.335, 9.088], [9.6, 11.269, 4.698], [7.258, 1.265, 2.217], [1.321, 4.793, 1.25], [7.076, 8.401, 4.468], [4.898, 7.994, 6.666], [0.513, 1.602, 5.626], [8.841, 11.141, 9.433], [6.076, 5.203, 2.427]], "Si": [[0.045, 9.399, 1.738], [8.284, 1.907, 1.12], [4.005, 8.871, 0.488], [1.73, 3.894, 2.579], [9.377, 8.03, 0.034]]}}, "notes_on_the_results": {"why_null": "Values of youngs_modulus_gpa, bulk_modulus_gpa and shear_modulus_gpa that aren't known to be sound are left out."}, "run_times": ["r²SCAN response to a field in our DFT code, 8 runs (98 to 103 atoms): 40 to 48 s each on one H100.", "r²SCAN+rVV10 relaxation in our DFT code, 4 runs (98 to 103 atoms): 117 to 550 s each on 8 vCPUs (AMD EPYC, Intel Xeon).", "r²SCAN+rVV10 force constants in our DFT code, along moves proposed by the learned potential PET-MAD-S 1.6, 4 runs (98 to 103 atoms): 186 to 487 s each on 8 vCPUs (AMD EPYC, Intel Xeon)."]}